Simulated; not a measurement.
{"formula": "ZrMo2", "space_group": "Fd-3m", "property": "surface energy and work function", "of": {"face": "(1 1 1)", "terminations": ["3 Mo, with Zr at 1.64 Å beneath it as cut", "Zr, with Mo at 0.55 Å beneath it as cut"]}, "method": {"name": "r²SCAN on a slab", "program": "dft", "known_error": "In our r²SCAN tests, work functions were 0.2 eV too low on average and up to 0.7 (37 faces of 16 crystals), and five elements' mean surface energies within 21% of measurement; compounds' are untested."}, "notes": ["The surface stress is rough: in our test on one face of a metal, it went from 0.8 to 1.9 N/m with the mesh and the thickness.", "The cut breaks 36.0 Zr–Mo (3.15 Å), 12.0 Mo–Mo (2.69 Å) and 4.0 Zr–Zr (3.29 Å) bonds per nm², for the two new faces together.", "The slab's two sides differ, so its energy and stress are their means, and any pair of numbers is in the order of the terminations.", "The slab is bare and stoichiometric. A learned potential (PET-OMat) chose its cut and starting positions, from which r²SCAN relaxed it, with its middle held. A reconstruction may have been missed, and no other thickness was tried."], "caution": "The crystal's structure or ground state is in some doubt; see the notes after the results.", "values": {"mean_surface_energy_J_per_m2": 2.88, "work_function_eV": [4.65, 3.41], "mean_tensile_surface_stress_averaged_over_directions_N_per_m": 1.9, "outer_atoms_move_out_from_slab_middle_A": [{"Mo": -0.11}, {"Zr": -0.18}]}, "structure": {"origin_choice": 2, "cell": {"a": 7.597}, "sites": [["Zr", "8a", 0.125, 0.125, 0.125], ["Mo", "16d", 0.5, 0.5, 0.5]], "relaxed_in": "r²SCAN", "starting_structure": "a measured one from the Crystallography Open Database", "slab": {"atoms": 24, "thickness_A": 17.5, "surface_cell": {"a": 5.37, "b": 5.37, "gamma": 120.0}}}, "ground_state": {"method": "r²SCAN", "program": "dft", "energy_above_hull_meV_per_atom": 0, "magnetic_order": "none"}, "notes_on_the_results": {"notes": ["Another cut of this face gives 2.9 J/m².", "The remaining notes are on the crystal's structure and ground state.", "Learned potentials relaxed some other structures of this formula and put them higher, and DFT didn't calculate them, so one may still be lower."]}, "run_times": {"this_property": ["The learned potential PET-OMat, first guess at the structure, which DFT may not use (6 atoms): 7 s on 4 vCPUs (Intel Xeon).", "The learned potential PET-OMat, screening and relaxations of candidate slabs, 4 runs (at most 112 atoms): from 32 s (1 face) to 2.3 min (7 faces) on 16 vCPUs (AMD EPYC), summing to 4.0 min.", "r²SCAN relaxation in a fixed cell, 2 runs (cell with vacuum, 5 steps): 76 s (24 atoms, 49 k-points) and 8.7 min (30 atoms, 35 k-points) on 4 vCPUs.", "r²SCAN relaxation in a fixed cell, 4 runs (cell with vacuum): from 74 s (48 atoms, 28 k-points, 6 steps) to 2.8 min (60 atoms, 20 k-points, 5 steps) on 16 vCPUs, summing to 7.2 min.", "r²SCAN single point, 8 runs: from 46 s (6 atoms, 1,815 k-points) to 4.8 min (12 atoms, 1,188 k-points) on 4 vCPUs, summing to 18 min.", "r²SCAN single point, 4 runs: from 62 s (12 atoms, 1,200 k-points) to 6.2 min (60 atoms, 48 k-points, cell with vacuum) on 16 vCPUs (Intel Xeon), summing to 11 min.", "Together these used 7.7 vCPU-hours.", "These runs were for 6 cuts of its faces together."]}}